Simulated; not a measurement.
{"formula": "Au3ScO6", "space_group": "P-1", "property": "point defect", "of": {"defect": "Au vacancy", "site": ["Au", "1e", 0.5, 0.5, 0]}, "method": {"name": "r²SCAN supercell at one k-point, searched from several starting structures in PBEsol, corrected for its size, and set against HSE06's band edges", "program": "VASP 6.6.1, with our DFT code for the band edges and the permittivity, and pydefect 0.10.1 for the correction"}, "notes": ["At a charge of −1 or above, the vacancy's holes can bond the anions around it in many ways. So further starting structures brought those anions together, or moved one towards the empty site. The most promising new structures, if any, were also relaxed in r²SCAN, and count where it finds them clearly lower. A still lower one isn't ruled out.", "The remaining notes are on the crystal's structure and ground state.", "In our tests on compounds of Rh, Ir, Pd, Pt or Au with oxygen or a halogen, the gap in r²SCAN was typically 30 to 50% narrower than HSE06's, which may itself be too wide."], "caution": "Some of these results are doubtful; see the notes after them.", "values": {"host_band_gap_eV": 2.54, "stable_charges": [1, -1, -3], "further_charges_may_be_stable": true, "transition_levels": [{"charges": "+1/-1", "above_valence_band_eV": 1.02, "below_conduction_band_eV": 1.52}, {"charges": "-1/-3", "above_valence_band_eV": 1.53, "below_conduction_band_eV": 1.01}], "formation_energy_with_fermi_level_at_valence_band_top_eV": {"+1": 2.92, "-1": 4.96, "-3": 8.01}, "formation_energy_with_fermi_level_in_mid_gap_eV": 3.69, "growth_for_these_energies": {"chemical_potentials_from_elements_at_0_K_eV": {"Au": 0.0}, "in_equilibrium_with": ["elemental Au", "solid Sc₂O₃ from the Materials Project"]}}, "structure": {"cell": {"a": 4.367, "b": 5.727, "c": 5.832, "alpha": 67.9, "beta": 87.1, "gamma": 90.82}, "sites": [["Au", "1a", 0, 0, 0], ["Au", "1e", 0.5, 0.5, 0], ["Au", "1f", 0.5, 0, 0.5], ["Sc", "1g", 0, 0.5, 0.5], ["O", "2i", 0.1793, 0.1435, 0.6517], ["O", "2i", 0.2393, 0.6884, 0.154], ["O", "2i", 0.3172, 0.6549, 0.6745]], "relaxed_in": "r²SCAN", "starting_structure": "a guess, made by putting other elements into another crystal's structure, and relaxing or resizing it with learned potentials"}, "ground_state": {"method": "r²SCAN", "program": "our DFT code", "energy_above_hull_meV_per_atom": 0, "magnetic_order": "none"}, "notes_on_the_results": {"notes": ["Charges from +1 to −3 were calculated, in a supercell of 60 atoms whose images lie 9.6 Å apart. There, at one mean-value k-point, away from Γ, VASP relaxed 37 defect structures with PBEsol, and then, with r²SCAN, the best at each charge that the defect held. A relaxation stops, often at its first step in the second functional, once it is predicted to gain under 4 meV more in the first or 8 meV in the second, and that gain is counted. One that runs out of steps may have up to 50 meV left. The size correction (after Kumagai and Oba) uses a static permittivity of 9.4 to 12.9 by axis. Of three sites it is on the one that is lowest at a charge of −3, by 0.15 and 0.28 eV in PBEsol. Its other charges were started only there, and on another site its levels may differ.", "Aligned by the mean electrostatic potential, HSE06's valence-band top lies 0.84 eV below r²SCAN's, and its conduction-band bottom 0.47 eV above r²SCAN's, whose gap is 1.23 eV with the supercell's settings. These values leave out spin–orbit coupling, which narrows the ground state's gap by 0.02 eV. Unless it is said below, a deep level stays put while those edges move, so its depth changes by that edge's shift.", "The level (+1/−1) is where those two charges cross, but the charge 0 may be stable between them, since its hole might trap itself in so polar a crystal, and no distortion that would trap it was calculated. The charge of +1 may not be stable at all, since the state at a charge of 0 may lie lower. The level (−1/−3) takes more than one electron at once (negative U), and there the charge −2 lies 0.35 eV higher with its hole self-trapped (and its self-interaction taken out).", "At a charge of −3, its 4 nearest O (at first 1.98 Å away) move about 0.05 Å outwards. At a charge of −1, one O atom nearby moves 1.0 Å, and then has 1 O at 1.44 Å, while 3 other O atoms move 0.5 to 0.8 Å. At a charge of +1, one O atom nearby moves 1.0 Å, and then has 1 O at 1.45 Å, while one other O atom moves 1.0 Å, and 4 atoms have between them formed 2 O–O bonds of 1.45 Å.", "By these energies the crystal can't form from O₂ at 1000 K and 1 bar (−1.10 eV for O), so the growth that needs the least of that gas is taken, whether or not it is the best.", "The following capture's numbers are only for information, and aren't settled, since one of its two states is never stable. At a charge of −2 the defect can capture an electron from the conduction-band bottom, which frees 1.36 eV. The atoms then move, by 3.7 amu^½ Å in mass-weighted distance, and give 0.39 eV to phonons, so the emission peaks at 0.97 eV. Of that relaxation, 0.14 eV is the correction for the cell's size, mostly for the ions' polarisation beyond it. The motion and its forces are only those within the cell. By the forces that set off that motion, the phonons' mean energy is 55 meV, and so the Huang–Rhys factor is 7.0. That makes the band 0.35 eV wide at half its height in the cold, and 0.39 eV at 300 K. The two states' parabolas cross 0.60 eV up, which is the classical barrier to capture without light. Any error in HSE06's gap passes into these energies. This capture is at the level (−2/−3), 1.18 eV above the valence-band top and 1.36 eV below the conduction-band bottom. That isn't among the levels above, since the state at a charge of −2 misses being stable by 0.35 eV where it comes nearest. In that state the hole traps itself. It is shared by two O, which close from 3.04 to 2.72 Å and hold 45% and 19% of its orbital.", "These further numbers aren't settled. With a calculated band mass of 2.1 free-electron masses, a hydrogen-like model would bind the hole at a charge of 0 by roughly 0.22 eV, though it doesn't hold for so tight an orbit.", "With the Fermi level at the valence-band top, the formation energy is 6.84 eV at a charge of −2. By these runs that charge is never stable.", "The size correction reaches 2.2 eV, so the energy at a charge of −3 is less sure. Only the nearest neighbours are listed, so longer bonds may be left out. HSE06 often makes so wide a gap too narrow, by a few tenths of an eV or, in the widest, by over 2 eV, so levels may lie further from one edge or both than is given, and one just inside the true gap may be missed. The edges' error also passes into the formation energies of charged states, and of those with a shallow or localised carrier."], "on_the_method": {"known_error": "This sort of defect wasn't checked systematically, but donors' levels deeper than 0.1 eV were 0.4 eV from measured ones on average, and anion vacancies' 0.6 eV; formation energies were 0.5 eV off for Schottky and Frenkel pairs, nearly all in halides, and a like calculation of neutral oxygen vacancies was 0.8 eV off."}}, "run_times": {"this_property": ["Our DFT code, r²SCAN single point (10 atoms, 72 k-points): 9 s on 4 vCPUs (AMD EPYC).", "Our DFT code, HSE06 single point with band energies (10 atoms, 120 k-points, bands at 4 k-points): 76 s on 16 vCPUs (AMD EPYC).", "Our DFT code, r²SCAN single point with band energies (10 atoms, 140 k-points, bands at 4 k-points): 14 s on 4 vCPUs (AMD EPYC).", "Our DFT code, r²SCAN DFPT Γ-point phonons, permittivity and Born charges with their ground state (10 atoms, 180 k-points, further k-points of its own for the field's response): 63 s on 16 vCPUs (AMD EPYC).", "pydefect, finite-size charge corrections, 44 runs: 2 to 5 s each on 4 vCPUs, summing to 1.9 min.", "Its runs, timed or not, include those on the perfect crystal, and any on an element, but not those behind its hull of competing phases."]}}